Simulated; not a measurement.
{"formula": "FrMo2O6", "space_group": "Fd-3m", "property": "a calculation that gave no result", "of": {"calculation": "magnetocrystalline anisotropy", "settings": {"functional": "r2SCAN", "self-consistent": false}}, "method": {"name": "magnetocrystalline anisotropy, for the crystal as relaxed in r²SCAN+U (U = 2.7 eV on Mo)", "program": "dft"}, "notes": ["The remaining notes are on the crystal's structure and ground state.", "Nearly all the compounds of Fr from which the hull is built are copies of like elements' compounds, so a missing competing phase is likelier than usual.", "r²SCAN+U can choose the wrong magnetic order, or give one to a crystal that really has none.", "A U can give moments to a compound with one d electron that really has none, as it does the metal SrVO₃, and VO₂, whose ions really pair."], "caution": "The crystal's structure or ground state is in some doubt; see the notes after the results.", "structure": {"origin_choice": 2, "cell": {"a": 10.337}, "sites": [["Fr", "8a", 0.125, 0.125, 0.125], ["Mo", "16d", 0.5, 0.5, 0.5], ["O", "48f", 0.4411, 0.125, 0.125]], "relaxed_in": "r²SCAN+U (U = 2.7 eV on Mo)", "starting_structure": "a guess, made by putting other elements into another crystal's structure, with its cell estimated from like compounds, by learned potentials and a fit to DFT's volumes"}, "ground_state": {"method": "r²SCAN+U", "program": "dft", "energy_above_hull_meV_per_atom": 46, "magnetic_order": "ferromagnetic"}, "notes_on_the_results": {"notes": ["No orbital moments are given, since the spins' response to spin–orbit coupling could not be solved. By its cubic symmetry the crystal has no anisotropy of second order.", "The remaining notes are on the crystal's structure and ground state.", "In its magnetic order, a distortion strains the crystal by up to 0.5%, which is averaged out in the structure that is given.", "The crystal comes out as a metal with its U, which suits insulators: a U favours moments, and an order of charges or orbitals that would open a gap can be missed."]}, "run_times": {"this_calculation": ["r²SCAN single point with force-theorem magnetic anisotropy, stopped by an error (18 atoms, 5×5×5 k-mesh, spin-polarised): 47 s on 16 vCPUs (Intel Xeon)."]}}